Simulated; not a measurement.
{"formula": "Cr2VI6", "space_group": "C2/m", "property": "electric field gradients and quadrupole couplings", "method": {"name": "r²SCAN+U+rVV10 (U = 1 eV on Cr and 1 eV on V)", "program": "dft", "known_error": "In our tests on 74 crystals, none a known magnet or with a U, 83 quadrupole couplings lay typically 10% from the measured ones, but small ones can be far off, and in four salts with nearly degenerate d orbitals Fe's Mössbauer splittings were mostly 1.6 to 3 times too large."}, "notes": ["The gradients are for atoms at rest. Vzz is the tensor's principal value of largest size. A coupling is the size of eQVzz/h, for the isotope's tabulated quadrupole moment Q (Stone, IAEA, INDC(NDS)-0833, 2021). A site's number counts its element's sites in the structure's order.", "Spin–orbit coupling is left out, which can move the gradients at and beside I. In our tests it moved some heavy elements' by next to nothing, and Bi's in Bi₂Se₃ by over half.", "The gradients are those of the magnetic state, whose order, uneven filling of the orbitals or slight distortion can give a site a gradient or an asymmetry that the structure's symmetry forbids. Where it makes a site's atoms differ, the largest is given. An NQR line leaves out the hyperfine field of that order, which would split it.", "The remaining notes are on the crystal's structure and ground state.", "In our tests on five chlorides and bromides, the gap in r²SCAN with a U was up to 1.5 eV too narrow.", "r²SCAN+U+rVV10 can choose the wrong magnetic order, or give one to a crystal that really has none."], "caution": "The crystal's structure or ground state is in some doubt; see the notes after the results.", "values": {"sites": {"Cr": {"Vzz_1e21_V_per_m2": -7.0, "asymmetry": 0.02, "isotope": "53Cr", "quadrupole_coupling_size_MHz": 25.4, "highest_NQR_line_MHz": 12.7}, "V": {"Vzz_1e21_V_per_m2": 2.65, "asymmetry": 0.13, "isotope": "51V", "quadrupole_coupling_size_MHz": 3.33, "highest_NQR_line_MHz": 0.713}, "I1": {"Vzz_1e21_V_per_m2": -10.1, "asymmetry": 0.31, "Vzz_axis": "at 74° to its shortest bond (to Cr)", "isotope": "127I", "quadrupole_coupling_size_MHz": 169, "highest_NQR_line_MHz": 49.7}, "I2": {"Vzz_1e21_V_per_m2": -19.8, "asymmetry": 0.39, "Vzz_axis": "at 87° to its shortest bond (to Cr)", "isotope": "127I", "quadrupole_coupling_size_MHz": 329, "highest_NQR_line_MHz": 95.9}, "I3": {"Vzz_1e21_V_per_m2": -8.01, "asymmetry": 0.49, "Vzz_axis": "towards a neighbouring Cr", "isotope": "127I", "quadrupole_coupling_size_MHz": 133, "highest_NQR_line_MHz": 38.3}}}, "structure": {"cell": {"a": 18.813, "b": 4.008, "c": 8.172, "beta": 103.06}, "sites": [["Cr", "4i", 0.3384, 0, 0.6594], ["V", "2a", 0, 0, 0], ["I", "4i", 0.1588, 0, 0.0993], ["I", "4i", 0.1655, 0, 0.5774], ["I", "4i", 0.5054, 0, 0.7584]], "relaxed_in": "r²SCAN+U+rVV10 (U = 1 eV on Cr and 1 eV on V)", "starting_structure": "a calculated one from the Alexandria database"}, "ground_state": {"method": "r²SCAN+U+rVV10", "program": "dft", "energy_above_hull_meV_per_atom": 15, "magnetic_order": "ferromagnetic", "kind_of_order_is_decided_in_this_method": false}, "notes_on_the_results": {"notes": ["By Löwdin's projections, I1's p orbital along the axis of Vzz holds 1.83 electrons, and the two across it 1.75 each on average; I2's p orbital along the axis of Vzz holds 1.89 electrons, and the two across it 1.74 each on average; I3's p orbital along the axis of Vzz holds 1.87 electrons, and the two across it 1.79 each on average. These counts move charge from anions to cations, so they compare only between sites with like neighbours, and to about 0.03 electron. In our tests an imbalance of under 0.2 electron followed the gradient poorly.", "The remaining notes are on the crystal's structure and ground state.", "The magnetic order is undecided, since the lowest states are too close to rank with confidence.", "The gap depends on the order: in r²SCAN+U+rVV10 and on the same k-points, another state, with opposed spins and no net moment, has a gap that is 0.18 eV wider.", "The electrons with a U may settle in several states, and this is the lowest that a search found in this cell."]}, "run_times": {"this_property": ["r²SCAN+U+rVV10 single point with electric field gradients (9 atoms, 240 k-points, spin-polarised): 57 s on 16 vCPUs (Intel Xeon).", "r²SCAN+U+rVV10 single point (9 atoms, 240 k-points, spin-polarised): 40 s on 16 vCPUs (Intel Xeon).", "Together these used 26 vCPU-minutes."]}}